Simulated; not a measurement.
{"material": "PdSb₂ on SiGe(001)", "family": "metallic compounds on silicon and germanium", "design": {"semiconductor": "SiGe", "face": "(001)", "contact": "PdSb2"}, "name": "PdSb₂ on SiGe(001)", "semiconductor": "SiGe", "semiconductor_face": "(001)", "contact": "PdSb2", "contact_structure": "relaxed from COD 9012347", "contact_space_group": "Pa-3", "spin": "none, so any magnetic order is left out", "terminating_element": null, "segregated_element": null, "method": "Periodic cells of alternating semiconductor and contact, each with two interfaces and its own orientation of the contact, which takes the strain. The learned potential PET-MAD chose each cell's endings and arrangement. Our DFT code then relaxed all but the semiconductor's middle in r²SCAN (PAW, 480 eV). A barrier joins r²SCAN's Fermi level to the bulk's HSE06 band edges through the electrostatic potential in that middle, with spin–orbit coupling in the valence edge. It and the interface energy are means of the cell's two interfaces. The interface energy is against the bulk semiconductor and the strained contact, whose strain energy is the learned potential's, at the chemical potentials given, which are in the middle of any range that is left free, and against the pure element for any added atoms. That with no reservoir has each cell at the potentials that favour it least, of those that the two crystals allow. A relaxation has settled once its forces are under 0.12 eV/Å and the next step promises under 0.03 eV, or once they are under 0.35 eV/Å and two steps have gained under 0.03 eV.", "check_against_measurements": {"summary": "This method failed its comparison with measurements on such contacts. Against published barriers of 12 compound contacts on Si and Ge, half of them sputtered nitrides and most with one reading, it was 0.30 eV off (root mean square). The difference between two contacts was 0.36 eV off, which is worse than the 0.26 eV of predicting none, and had the right sign in only 7 of 18 pairs that differ by 0.2 eV or more. Three of the nitrides, including the worst miss, had an amorphous layer at the interface, which the calculation lacks, but it fails without them too. SiGe and interface energies are unchecked. So these values are this method's, and aren't known to be a real contact's.", "properties": {}}, "notes": ["with one cell, the barrier is that of the arrangement found, and another search could give a different one", "every interface is clean and at 0 K; the search lets the outer 3 to 4 Å of each crystal mix, which for a reactive metal can take up most or all of the contact, as that may be only 11 Å thick", "the search is short and can miss the lowest arrangement, and the barriers have no image lowering or band bending", "the k-mesh is shifted to leave out the zone's centre, so states at a band's very edge aren't sampled; a negative barrier means that the Fermi level lies in the band, and its size is rough", "VASP supplied the band edges' small steps from the k-mesh to the true extrema, and the spin–orbit shift", "SiGe is an ordered crystal, which stands for the alloy with equal parts"], "electron_barrier_eV": 0.79, "hole_barrier_eV": 0.24, "hse06_band_gap_eV": 1.03, "interface_energy_J_per_m2": 0.8, "interface_energy_with_no_reservoir_J_per_m2": 1.08, "values_are": "means over the cells", "cells_without_a_result": 0, "barrier_standard_error_eV": 0.14, "barrier_standard_error_is": "from the 0.14 eV by which such a contact's cells usually scatter", "chemical_potentials_against_the_elements_eV": {"Si": 0.01, "Ge": 0.01, "Pd": -0.53, "Sb": -0.26}, "cells": [{"contact_face": "(100)", "contact_strains_percent": [-5.0, -5.0], "area_angstrom2": 76.9, "formula": "Ge45Pd21Sb32Si45", "electron_barrier_eV": 0.79, "hole_barrier_eV": 0.24, "interface_energy_J_per_m2": 0.8, "k_mesh": [4, 4, 1], "largest_force_eV_per_angstrom": 0.071, "relaxation_settled": true, "thickest_mixed_layer_angstrom": 0.0, "contact_atoms": 53, "contact_atoms_over_3.6_angstrom_from_the_semiconductors": 36, "structure_from_the_learned_potential": {"lattice_angstrom": [[3.921, 7.841, 0.0], [-7.841, 3.921, 0.0], [3.376, -2.213, 40.251]], "species": ["Sb", "Sb", "Sb", "Sb", "Sb", "Sb", "Sb", "Sb", "Pd", "Pd", "Pd", "Pd", "Si", "Pd", "Si", "Si", "Si", "Si", "Ge", "Ge", "Ge", "Ge", "Ge", "Si", "Si", "Si", "Si", "Si", "Ge", "Ge", "Ge", "Ge", "Ge", "Si", "Si", "Si", "Si", "Si", "Ge", "Ge", "Ge", "Ge", "Ge", "Si", "Si", "Si", "Si", "Si", "Ge", "Ge", "Ge", "Ge", "Ge", "Si", "Si", "Si", "Si", "Si", "Ge", "Ge", "Ge", "Ge", "Ge", "Si", "Si", "Si", "Si", "Si", "Ge", "Ge", "Ge", "Ge", "Ge", "Si", "Si", "Si", "Si", "Si", "Ge", "Ge", "Ge", "Ge", "Ge", "Si", "Si", "Si", "Si", "Si", "Ge", "Ge", "Ge", "Ge", "Ge", "Si", "Si", "Si", "Si", "Si", "Ge", "Ge", "Ge", "Ge", "Ge", "Pd", "Pd", "Pd", "Pd", "Sb", "Sb", "Sb", "Sb", "Sb", "Sb", "Sb", "Sb", "Pd", "Pd", "Pd", "Pd", "Sb", "Sb", "Sb", "Sb", "Sb", "Sb", "Sb", "Sb", "Pd", "Pd", "Pd", "Pd", "Sb", "Sb", "Sb", "Sb", "Sb", "Sb", "Sb", "Sb", "Pd", "Pd", "Pd", "Pd"], "cartesian_positions_angstrom": [[-6.662, 4.574, -15.776], [-1.113, 3.084, -15.745], [-3.326, 8.878, -15.652], [-0.534, 6.504, -15.697], [-3.353, 5.433, -14.278], [-0.763, 9.973, -14.184], [-5.907, 7.557, -13.555], [2.171, 8.063, -13.451], [-2.023, 7.741, -13.35], [-2.218, 2.939, -13.33], [-5.707, 4.449, -13.311], [0.412, 5.95, -13.229], [-0.226, 3.73, -12.041], [-2.015, 5.313, -11.969], [-0.108, 7.911, -11.879], [-3.877, 7.842, -11.861], [-7.545, 3.979, -11.859], [-4.024, 3.945, -11.695], [-3.865, 9.834, -10.504], [0.069, 5.906, -10.472], [-0.005, 1.952, -10.416], [-0.04, 9.8, -10.362], [-3.972, 5.991, -10.313], [2.017, 5.875, -9.091], [-1.928, 5.886, -9.057], [-1.965, 1.946, -9.037], [-1.992, 9.785, -8.997], [-5.935, 5.904, -8.978], [-1.958, 3.919, -7.654], [1.959, 7.824, -7.653], [-1.951, 7.828, -7.617], [-5.891, 3.919, -7.621], [1.966, 3.953, -7.626], [0.008, 7.838, -6.241], [-3.915, 3.924, -6.25], [-3.916, 7.84, -6.237], [-0.011, -0.003, -6.241], [-0.006, 3.93, -6.248], [-3.921, 1.96, -4.852], [-3.921, 5.881, -4.852], [-3.921, 9.802, -4.852], [0.0, 1.96, -4.852], [0.0, 5.881, -4.852], [1.96, 5.881, -3.465], [-1.96, 1.96, -3.465], [-1.96, 5.881, -3.465], [-1.96, 9.802, -3.465], [-5.881, 5.881, -3.465], [1.96, 7.841, -2.079], [-1.96, 3.921, -2.079], [-1.96, 7.841, -2.079], [-5.881, 3.921, -2.079], [1.96, 3.921, -2.079], [-3.921, 7.841, -0.693], [0.0, 0.0, -0.693], [0.0, 3.921, -0.693], [0.0, 7.841, -0.693], [-3.921, 3.921, -0.693], [-3.921, 9.802, 0.693], [0.0, 1.96, 0.693], [0.0, 5.881, 0.693], [-3.921, 1.96, 0.693], [-3.921, 5.881, 0.693], [-1.96, 5.881, 2.079], [-1.96, 9.802, 2.079], [-5.881, 5.881, 2.079], [1.96, 5.881, 2.079], [-1.96, 1.96, 2.079], [-1.96, 7.841, 3.465], [-5.881, 3.921, 3.465], [1.96, 3.921, 3.465], [1.96, 7.841, 3.465], [-1.96, 3.921, 3.465], [0.0, 3.921, 4.852], [0.0, 7.841, 4.852], [-3.921, 3.921, 4.852], [-3.921, 7.841, 4.852], [0.0, 0.0, 4.852], [0.005, 5.879, 6.24], [-3.923, 1.958, 6.243], [-3.929, 5.882, 6.236], [-3.929, 9.795, 6.248], [0.013, 1.964, 6.248], [-1.968, 5.89, 7.609], [-1.954, 1.939, 7.625], [-1.969, 9.803, 7.637], [1.953, 5.842, 7.654], [-5.87, 5.916, 7.66], [-1.911, 3.924, 8.974], [-5.899, 3.94, 9.01], [1.952, 7.806, 9.015], [-2.0, 7.833, 9.019], [-5.868, 7.842, 9.134], [-3.885, 3.915, 10.317], [-0.037, 7.757, 10.369], [-0.017, 0.008, 10.417], [-0.036, 3.871, 10.486], [-3.888, 7.899, 10.553], [0.014, 9.776, 11.63], [-3.754, 5.795, 11.788], [-0.292, 1.904, 11.851], [-0.067, 5.847, 11.842], [-3.586, 9.938, 11.935], [-4.311, 7.791, 13.237], [-5.578, 2.836, 13.309], [-2.189, 1.341, 13.346], [-1.92, 5.99, 13.455], [-6.022, 5.631, 13.476], [2.018, 6.159, 13.56], [-0.696, 8.291, 14.205], [-3.136, 3.703, 14.201], [-3.342, 7.2, 15.686], [-0.515, 4.82, 15.623], [-2.748, 10.612, 15.741], [-1.161, 1.275, 15.76], [2.66, 6.69, 16.752], [-3.086, 4.724, 16.697], [-1.305, 8.664, 16.789], [0.765, 2.756, 16.687], [-5.607, 4.672, 17.573], [0.187, 6.69, 17.641], [-3.12, 2.244, 17.602], [-5.158, 8.166, 17.666], [3.156, 7.664, 19.182], [-2.714, 5.72, 19.157], [-2.17, 9.165, 19.234], [-0.212, 3.289, 19.126], [-4.171, 7.701, 20.123], [-2.208, 1.82, 20.12], [-6.128, 3.783, 20.125], [-0.244, 5.742, 20.118], [-3.646, 3.822, 21.042], [2.227, 5.774, 21.077], [-6.174, 6.243, 21.014], [-0.286, 8.196, 21.108], [-2.725, 10.73, 22.673], [-0.681, 4.791, 22.587], [-1.304, 1.402, 22.64], [-3.196, 7.234, 22.582], [2.601, 6.762, 23.539], [-3.154, 4.783, 23.476], [-1.265, 8.711, 23.538], [0.814, 2.815, 23.466]]}, "structure_relaxed_in_r2scan": {"lattice_angstrom": [[3.921, 7.841, 0.0], [-7.841, 3.921, 0.0], [3.346, -2.218, 40.162]], "species": ["Sb", "Sb", "Sb", "Sb", "Sb", "Sb", "Sb", "Sb", "Pd", "Pd", "Pd", "Pd", "Si", "Pd", "Si", "Si", "Si", "Si", "Ge", "Ge", "Ge", "Ge", "Ge", "Si", "Si", "Si", "Si", "Si", "Ge", "Ge", "Ge", "Ge", "Ge", "Si", "Si", "Si", "Si", "Si", "Ge", "Ge", "Ge", "Ge", "Ge", "Si", "Si", "Si", "Si", "Si", "Ge", "Ge", "Ge", "Ge", "Ge", "Si", "Si", "Si", "Si", "Si", "Ge", "Ge", "Ge", "Ge", "Ge", "Si", "Si", "Si", "Si", "Si", "Ge", "Ge", "Ge", "Ge", "Ge", "Si", "Si", "Si", "Si", "Si", "Ge", "Ge", "Ge", "Ge", "Ge", "Si", "Si", "Si", "Si", "Si", "Ge", "Ge", "Ge", "Ge", "Ge", "Si", "Si", "Si", "Si", "Si", "Ge", "Ge", "Ge", "Ge", "Ge", "Pd", "Pd", "Pd", "Pd", "Sb", "Sb", "Sb", "Sb", "Sb", "Sb", "Sb", "Sb", "Pd", "Pd", "Pd", "Pd", "Sb", "Sb", "Sb", "Sb", "Sb", "Sb", "Sb", "Sb", "Pd", "Pd", "Pd", "Pd", "Sb", "Sb", "Sb", "Sb", "Sb", "Sb", "Sb", "Sb", "Pd", "Pd", "Pd", "Pd"], "cartesian_positions_angstrom": [[-6.608, 4.581, -15.779], [-1.08, 3.111, -15.741], [-3.279, 8.932, -15.633], [-0.566, 6.544, -15.697], [-3.353, 5.483, -14.295], [-0.767, 9.976, -14.144], [-5.94, 7.54, -13.513], [2.183, 8.027, -13.506], [-2.04, 7.758, -13.332], [-2.208, 2.904, -13.352], [-5.693, 4.462, -13.309], [0.405, 5.984, -13.228], [-0.262, 3.732, -11.998], [-2.035, 5.309, -12.018], [-0.118, 7.898, -11.848], [-3.897, 7.833, -11.827], [-7.536, 3.964, -11.874], [-4.008, 3.931, -11.693], [-3.864, 9.836, -10.503], [0.016, 5.882, -10.45], [-0.013, 1.932, -10.426], [-0.026, 9.797, -10.364], [-3.959, 5.976, -10.3], [2.003, 5.868, -9.091], [-1.949, 5.901, -8.985], [-1.96, 1.942, -9.025], [-1.986, 9.781, -8.994], [-5.945, 5.887, -8.978], [-1.961, 3.912, -7.64], [1.953, 7.818, -7.656], [-1.952, 7.846, -7.592], [-5.894, 3.91, -7.619], [1.965, 3.941, -7.636], [0.012, 7.84, -6.234], [-3.923, 3.92, -6.244], [-3.924, 7.84, -6.233], [-0.015, -0.006, -6.243], [-0.004, 3.926, -6.246], [-3.921, 1.96, -4.852], [-3.921, 5.881, -4.852], [-3.921, 9.802, -4.852], [0.0, 1.96, -4.852], [0.0, 5.881, -4.852], [1.96, 5.881, -3.465], [-1.96, 1.96, -3.465], [-1.96, 5.881, -3.465], [-1.96, 9.802, -3.465], [-5.881, 5.881, -3.465], [1.96, 7.841, -2.079], [-1.96, 3.921, -2.079], [-1.96, 7.841, -2.079], [-5.881, 3.921, -2.079], [1.96, 3.921, -2.079], [-3.921, 7.841, -0.693], [0.0, 0.0, -0.693], [0.0, 3.921, -0.693], [0.0, 7.841, -0.693], [-3.921, 3.921, -0.693], [-3.921, 9.802, 0.693], [0.0, 1.96, 0.693], [0.0, 5.881, 0.693], [-3.921, 1.96, 0.693], [-3.921, 5.881, 0.693], [-1.96, 5.881, 2.079], [-1.96, 9.802, 2.079], [-5.881, 5.881, 2.079], [1.96, 5.881, 2.079], [-1.96, 1.96, 2.079], [-1.96, 7.841, 3.465], [-5.881, 3.921, 3.465], [1.96, 3.921, 3.465], [1.96, 7.841, 3.465], [-1.96, 3.921, 3.465], [0.0, 3.921, 4.852], [0.0, 7.841, 4.852], [-3.921, 3.921, 4.852], [-3.921, 7.841, 4.852], [0.0, 0.0, 4.852], [0.007, 5.882, 6.238], [-3.919, 1.959, 6.243], [-3.93, 5.883, 6.235], [-3.93, 9.798, 6.249], [0.016, 1.964, 6.248], [-1.966, 5.894, 7.598], [-1.949, 1.95, 7.625], [-1.965, 9.81, 7.63], [1.951, 5.856, 7.658], [-5.867, 5.919, 7.66], [-1.91, 3.938, 8.967], [-5.896, 3.943, 9.005], [1.953, 7.82, 9.019], [-1.992, 7.839, 9.002], [-5.868, 7.852, 9.132], [-3.878, 3.929, 10.307], [-0.043, 7.782, 10.37], [-0.008, 0.028, 10.411], [-0.044, 3.885, 10.487], [-3.872, 7.907, 10.53], [0.014, 9.802, 11.629], [-3.755, 5.811, 11.776], [-0.299, 1.917, 11.847], [-0.044, 5.874, 11.838], [-3.535, 9.94, 11.901], [-4.285, 7.8, 13.237], [-5.568, 2.81, 13.356], [-2.186, 1.33, 13.371], [-1.917, 6.002, 13.467], [-6.006, 5.63, 13.45], [2.053, 6.221, 13.523], [-0.704, 8.283, 14.235], [-3.114, 3.7, 14.194], [-3.326, 7.166, 15.711], [-0.549, 4.747, 15.617], [-2.777, 10.57, 15.774], [-1.203, 1.259, 15.792], [2.625, 6.662, 16.755], [-3.096, 4.713, 16.719], [-1.321, 8.654, 16.823], [0.743, 2.722, 16.704], [-5.627, 4.642, 17.567], [0.139, 6.631, 17.613], [-3.14, 2.245, 17.609], [-5.159, 8.124, 17.648], [3.156, 7.687, 19.156], [-2.72, 5.702, 19.176], [-2.152, 9.154, 19.268], [-0.242, 3.286, 19.105], [-4.173, 7.696, 20.101], [-2.223, 1.814, 20.101], [-6.132, 3.777, 20.097], [-0.25, 5.733, 20.095], [-3.656, 3.806, 21.025], [2.228, 5.784, 21.002], [-6.197, 6.237, 20.939], [-0.281, 8.172, 21.103], [-2.724, 10.753, 22.619], [-0.664, 4.824, 22.558], [-1.304, 1.392, 22.573], [-3.216, 7.262, 22.562], [2.592, 6.772, 23.46], [-3.144, 4.803, 23.438], [-1.282, 8.738, 23.504], [0.804, 2.803, 23.385]]}}], "notes_on_the_results": {"notes": ["the search could add or remove atoms at the chemical potentials given, as if from a reservoir, and the interface energy includes what that gained; had the two crystals been their only source, with pure elements left over, the same cells would give 1.08 J/m², or less if those elements reacted in turn"]}, "run_times": ["structure search with the learned potential PET-MAD (143 atoms): 611 s on 16 vCPUs (AMD EPYC).", "r²SCAN relaxation in our DFT code (143 atoms): 148 s on 16 vCPUs (AMD EPYC).", "r²SCAN single point in our DFT code (143 atoms): 715 s on 16 vCPUs (AMD EPYC)."]}